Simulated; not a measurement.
{"formula": "YScTeO6", "space_group": "P-31c", "property": "Seebeck coefficient against doping and temperature", "of": {"carriers": "electrons"}, "method": {"name": "Boltzmann equation at a constant relaxation time, on r²SCAN's bands with spin–orbit coupling", "program": "The DFT code and BoltzTraP2 26.3.1", "known_error": "In our only tests with gaps over 1 eV in r²SCAN, on three oxides and TiCoSb, whose gaps reach 2.2 eV, it fell short of all 14 measured coefficients, typically by a third. Our checks add no k-points between the lines that a note describes, so a value can occasionally be off by several times what they show, above all where many bands cross near an edge, as in a supercell."}, "notes": ["Each mass is that of one parabolic band with as many electrons and the same conductivity or Seebeck coefficient.", "The values without an axis are for grains of all orientations side by side.", "While one sign of carrier conducts, the coefficient depends on how the relaxation time changes with energy, and not on its length. The second set of values has scattering in proportion to the density of states, which in doped crystals missed measurements by more, nearly always falling short, and sometimes had the wrong sign.", "Doping only moves the Fermi level in the static crystal's bands, which is crude at 10²¹ per cm³. Phonon drag and polarons are left out, and whether the crystal can be so doped or so heated isn't calculated.", "The remaining notes are on the crystal's structure and ground state.", "The gap in r²SCAN is typically 20 to 30% too narrow, by our tests."], "caution": "Some of these results are doubtful; see the notes after them.", "structure": {"cell": {"a": 5.288, "c": 9.586}, "sites": [["Y", "2b", 0, 0, 0], ["Sc", "2c", "1/3", "2/3", 0.25], ["Te", "2d", "2/3", "1/3", 0.25], ["O", "12i", 0.0255, 0.3697, 0.6379]], "relaxed_in": "r²SCAN", "starting_structure": "a calculated one from the Alexandria database"}, "values": {"net_doping_per_cm3": [1e+18, 1e+19, 1e+20, 1e+21], "seebeck_coefficient_microvolt_per_K": {"300 K": [-657, -459, -265, -99], "600 K": [-743, -545, -348, -160], "900 K": [-783, -584, -386, -191]}, "seebeck_coefficient_with_scattering_by_density_of_states_microvolt_per_K": {"300 K": [-598, -400, -208, -59], "600 K": [-692, -494, -298, -121], "900 K": [-743, -545, -348, -158]}, "seebeck_coefficient_by_axis_microvolt_per_K": {"a": {"300 K": [-659, -461, -267, -101], "600 K": [-748, -550, -353, -166], "900 K": [-788, -590, -392, -197]}, "c": {"300 K": [-654, -456, -262, -97], "600 K": [-735, -536, -339, -149], "900 K": [-772, -573, -375, -179]}}, "conductivity_over_relaxation_time_1e18_per_ohm_m_s": {"300 K": [0.019, 0.19, 1.9, 16], "600 K": [0.015, 0.15, 1.5, 13], "900 K": [0.013, 0.13, 1.2, 11]}, "conductivity_over_relaxation_time_by_axis_1e18_per_ohm_m_s": {"a": {"300 K": [0.018, 0.18, 1.8, 15], "600 K": [0.015, 0.15, 1.5, 13], "900 K": [0.013, 0.13, 1.2, 12]}, "c": {"300 K": [0.021, 0.21, 2.0, 17], "600 K": [0.016, 0.16, 1.6, 14], "900 K": [0.013, 0.13, 1.2, 11]}}, "fermi_level_above_the_conduction_band_bottom_eV": {"300 K": [-0.13, -0.07, -0.01, 0.08], "600 K": [-0.33, -0.21, -0.09, 0.06], "900 K": [-0.54, -0.37, -0.18, 0.01]}, "conductivity_mass_in_electron_masses": {"300 K": [1.5, 1.5, 1.5, 1.8], "600 K": [1.9, 1.9, 1.9, 2.1], "900 K": [2.2, 2.2, 2.3, 2.5]}, "seebeck_mass_in_electron_masses": {"300 K": [3.5, 3.5, 3.6, 3.6], "600 K": [3.5, 3.5, 3.5, 3.4], "900 K": [3.1, 3.1, 3.1, 3.0]}, "highest_power_factor_over_relaxation_time_1e10_W_per_m_K2_s": {"300 K": 18, "600 K": 35, "900 K": 42}, "doping_at_that_power_factor_per_cm3": {"300 K": 4e+20, "600 K": 9e+20, "900 K": 1e+21}, "seebeck_coefficient_at_that_power_factor_microvolt_per_K": {"300 K": -153, "600 K": -169, "900 K": -191}, "gap_of_these_bands_eV": 4.15}, "ground_state": {"method": "r²SCAN", "program": "dft", "energy_above_hull_meV_per_atom": 33, "magnetic_order": "none"}, "notes_on_the_results": {"notes": ["The bands have a gap of 4.15 eV, against a gap of 4.15 eV without spin–orbit coupling.", "Within 0.3 eV of their bottom, the conduction bands have minima at M (3 valleys), at Γ (one valley, 0.04 eV higher) and at a point near k = (0.67, −0.33, 0.46) (2 valleys, 0.15 eV higher). Here k is in the reciprocal axes of the conventional cell. Valleys with a barrier of under 15 meV between them count as one. Where two bands cross, the interpolation can make the crossing look like a valley.", "The sums count the calculated bands' states within 1.2 eV of the band edges, with BoltzTraP2's limit on the Fermi function's argument (fd._FD_XMAX) set to 60. For the second set, our script finds the mean squared velocity at each energy in bins of 0.005 meV, on up to eight randomly shifted k-meshes.", "BoltzTraP2 interpolated the bands from 296 k-points that symmetry leaves distinct, and misses further points near the edges by about 1 meV. The crystal's lattice planes lie up to 9.6 Å apart, so each k-point near a band edge was put on a line of 16 across the zone, at right angles to those planes. As a check, the sums were repeated with lines of half as many, and with a Fourier series that is smoother from one line to the next, each time with other random shifts. That changes the given tables of Seebeck coefficients and conductivities by 3% or less, with a coefficient's size taken as at least 86 μV/K and at most 500.", "The highest power factor is sought among the dopings of 10¹⁷ to 10²¹ per cm³ that give the coefficient the carriers' own sign, and leave the Fermi level within 0.5 eV of the gap. At 900 K it is still rising at one of those limits."]}, "run_times": {"this_property": ["r²SCAN+SOC single point with band energies, 2 runs (18 atoms, 48 k-points): 11 s (bands at 28 k-points) and 56 s (bands at 123 k-points) on 16 vCPUs.", "r²SCAN+SOC single point with band energies (18 atoms, 48 k-points, bands at 175 k-points): 5.9 min on 16 vCPUs (Intel Xeon).", "BoltzTraP2, band interpolation and Boltzmann transport, 3 runs (18 atoms, 15 bands): from 23 s (296 irreducible k-points) to 29 s (152 irreducible k-points) on 4 vCPUs (AMD EPYC), summing to 79 s.", "BoltzTraP2, band interpolation and search for valleys (18 atoms, 15 bands, 127 irreducible k-points): 2 s on 4 vCPUs (Intel Xeon).", "Together these used 2.0 vCPU-hours."]}}